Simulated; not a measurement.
{"formula": "YTiO3", "space_group": "Pnma", "property": "surface energy and band edges", "of": {"face": "(1 0 0)", "termination": "2 O, with Y at 0.67 Å beneath it as cut"}, "method": {"name": "r²SCAN on a slab, with HSE06 for the band edges that are marked so", "program": "dft", "known_error": "Magnets with a gap are untested, and on ten faces of other crystals ionisation energies were on average 0.8 eV too low in r²SCAN and 0.4 eV off in HSE06, and up to 1.7 and 1.1 too low."}, "notes": ["The slab was started in the crystal's magnetic order, and no other was tried at the face.", "The moments are sizes, for each element's outermost atoms, however deep those lie. Each is within a sphere whose radius is about 0.4 of its atom's shortest bond, so a change in that bond at the face changes the value by that alone.", "The cut breaks 14.9 Y–O (2.31 to 2.49 Å) and 9.9 Ti–O (2.07 Å) bonds per nm², for the two new faces together.", "The slab's atoms weren't shaken in DFT, so any distortion that orders the orbitals at the face may have been missed. In our tests with a U on six faces whose ions have a choice of orbitals, shaking lowered two surface energies, by 12 and 23%.", "The slab is bare and stoichiometric. A learned potential (PET-OMat) chose its cut and starting positions, from which r²SCAN relaxed it, with its middle held. A reconstruction may have been missed.", "The remaining notes are on the crystal's structure and ground state.", "r²SCAN can choose the wrong magnetic order, or give one to a crystal that really has none."], "caution": "Some of these results are doubtful; see the notes after them.", "values": {"surface_energy_J_per_m2": 1.32, "ionisation_energy_eV": 3.16, "electron_affinity_eV": 3.03, "ionisation_energy_hse06_eV": 3.71, "electron_affinity_hse06_eV": 1.62, "gap_at_face_eV": 0.13, "tensile_surface_stress_averaged_over_directions_N_per_m": 1.3, "outer_atoms_move_out_from_slab_middle_A": {"O": -0.22}, "moment_within_spheres_of_topmost_atoms_μB": {"Ti": 0.47}, "their_moment_within_spheres_in_the_crystal_μB": {"Ti": 0.65}}, "structure": {"cell": {"a": 5.708, "b": 7.597, "c": 5.305}, "sites": [["Y", "4c", 0.0752, 0.25, 0.4761], ["Ti", "4a", 0, 0, 0], ["O", "4c", 0.4567, 0.25, 0.6227], ["O", "8d", 0.1925, 0.5573, 0.6904]], "relaxed_in": "r²SCAN", "starting_structure": "a measured one from the Crystallography Open Database", "slab": {"atoms": 60, "thickness_A": 17.1, "surface_cell": {"a": 5.31, "b": 7.6, "gamma": 90.0}}}, "ground_state": {"method": "r²SCAN", "program": "dft", "energy_above_hull_meV_per_atom": 22, "magnetic_order": "ferromagnetic"}, "notes_on_the_results": {"notes": ["HSE06 changes the step in potential across the face by 0.6 eV, far more than usual, so its band edges are less sure.", "In r²SCAN+U (U = 1.4 eV on Ti) the crystal has a gap of 1.20 eV. Here it's relaxed and cut without the U, since our slabs can't be started from the orbitals that it fills with one. The slab's d or f electrons may still have settled in other orbitals than the crystal's, which isn't checked directly.", "The remaining notes are on the crystal's structure and ground state.", "Learned potentials relaxed some other structures of this formula and put them higher, and DFT didn't calculate them, so one may still be lower.", "Without a U, the gap in r²SCAN of a compound with moments on an open d shell can be several times too narrow."]}, "run_times": {"this_property": ["The learned potential PET-OMat, first guess at the structure, which DFT may not use (20 atoms): 12 s on 4 vCPUs (AMD EPYC).", "The learned potential PET-OMat, screening and relaxations of candidate slabs, 4 runs: from 77 s (at most 96 atoms, 1 face) to 4.8 min (at most 96 atoms, 11 faces) on 16 vCPUs, summing to 12 min.", "r²SCAN relaxation in a fixed cell, 8 runs (spin-polarised, cell with vacuum): from 2.6 min (40 atoms, 15 k-points, 6 steps) to 31 min (60 atoms, 49 k-points, 7 steps) on 16 vCPUs, summing to 1.8 h.", "r²SCAN single point, 15 runs (spin-polarised): from 10 s (20 atoms, 150 k-points) to 27 min (60 atoms, 110 k-points, cell with vacuum) on 16 vCPUs, summing to 95 min.", "r²SCAN single point with band energies, 2 runs (60 atoms, bands at 22 k-points, spin-polarised, cell with vacuum): 8.7 min (20 k-points) and 11 min (24 k-points) on 16 vCPUs (Intel Xeon).", "r²SCAN single point with band energies, 2 runs (20 atoms, bands at 1 k-point, spin-polarised): 22 s (36 k-points) and 84 s (96 k-points) on 4 vCPUs (Intel Xeon).", "HSE06 single point with band energies (20 atoms, 36 k-points, bands at 4 k-points, spin-polarised): 4.3 min on 16 vCPUs (Intel Xeon).", "HSE06 single point, 3 runs (40 atoms, spin-polarised, cell with vacuum): from 47 min (9 k-points) to 7.0 h (16 k-points) on 16 vCPUs, summing to 9.1 h.", "Together these used 210 vCPU-hours.", "These runs were for 3 cuts of its faces together."]}}